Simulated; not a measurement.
{"formula": "CuGaTe2", "space_group": "I-42d", "property": "point defect", "of": {"defect": "interstitial H"}, "method": {"name": "r²SCAN+rVV10 supercell at one k-point, searched from several starting structures in PBEsol, corrected for its size, and set against HSE06's band edges", "program": "VASP 6.6.1, with our DFT code for the band edges and the permittivity, and pydefect 0.10.1 for the correction", "known_error": "Hydrogen's levels were 0.07 eV from measured ones on average in eight semiconductors; formation energies were 0.5 eV off for Schottky and Frenkel pairs, nearly all in halides, and a like calculation of neutral oxygen vacancies was 0.8 eV off."}, "notes": ["Charges from +1 to −3 were calculated, in a supercell of 48 atoms whose images lie 11.2 Å apart. There, at one mean-value k-point, away from Γ, VASP relaxed 15 defect structures with PBEsol, and then, with r²SCAN+rVV10, the best at each charge that the defect held. A relaxation stops, often at its first step in the second functional, once it is predicted to gain under 4 meV more in the first or 8 meV in the second, and that gain is counted. One that runs out of steps may have up to 50 meV left. The size correction (after Kumagai and Oba) uses a static permittivity of 13.0 to 13.7 by axis.", "H₂ is taken as no richer than at 1000 K and 1 bar, and all else is at 0 K.", "Only its likeliest places were calculated, so a lower one may have been missed. Only the nearest neighbours are listed, so longer bonds may be left out.", "The remaining notes are on the crystal's structure and ground state.", "r²SCAN+rVV10 puts Cu's and Ag's filled d levels too high, so such a compound's gap is typically 0.6 to 1.1 eV too narrow, and can close.", "With spin–orbit coupling a gap in r²SCAN+rVV10 is usually too narrow, so it needn't be nearer the real one than the gap without."], "caution": "Some of these results are doubtful; see the notes after them.", "values": {"host_band_gap_eV": 1.39, "stable_charges": [1, -1], "transition_levels": [{"charges": "+1/-1", "above_valence_band_eV": 0.54, "below_conduction_band_eV": 0.85}], "formation_energy_with_fermi_level_at_valence_band_top_eV": {"+1": 1.54, "0": 2.28, "-1": 2.62, "-2": 4.43}, "formation_energy_with_fermi_level_in_mid_gap_eV": 1.93, "growth_for_these_energies": {"favours_the_defect": "most", "chemical_potentials_from_elements_at_0_K_eV": {"H": -0.71}, "in_equilibrium_with": ["H₂ gas at 1000 K and 1 bar"]}, "capture_of_a_carrier": {"charge_before": 0, "captures": "hole", "zero_phonon_line_eV": 0.73, "relaxation_energy_eV": null, "mean_phonon_energy_meV": null, "huang_rhys_factor": null, "classical_barrier_to_nonradiative_capture_eV": null, "emission_peak_if_radiative_eV": null, "emission_width_at_300_K_eV": null}}, "structure": {"cell": {"a": 5.998, "c": 11.964}, "sites": [["Cu", "4a", 0, 0, 0], ["Ga", "4b", 0, 0, 0.5], ["Te", "8d", 0.2383, 0.25, 0.125]], "relaxed_in": "r²SCAN+rVV10", "starting_structure": "a calculated one from the Materials Project"}, "ground_state": {"method": "r²SCAN+rVV10", "program": "our DFT code", "energy_above_hull_meV_per_atom": 0, "magnetic_order": "none"}, "notes_on_the_results": {"notes": ["Aligned by the mean electrostatic potential, HSE06's valence-band top lies 0.40 eV below r²SCAN+rVV10's, and its conduction-band bottom 0.21 eV above r²SCAN+rVV10's, whose gap is 0.78 eV with the supercell's settings. These values leave out spin–orbit coupling, which narrows the ground state's gap by 0.19 eV. Unless it is said below, a deep level stays put while those edges move, so its depth changes by that edge's shift.", "The level (+1/−1) takes more than one electron at once (negative U), and there the charge 0 lies 0.19 eV higher.", "At a charge of +1, it has 1 Cu at 1.56 Å and 1 Te at 1.85 Å. At a charge of −1, it has 2 Ga at 1.71 to 1.86 Å.", "At a charge of 0 the defect can capture a hole from the valence-band top, which frees 0.73 eV. The energy that the atoms then give to phonons is uncertain, since before they move the captured carrier may lie partly in a band, so it isn't given, and nor is what follows from it. Any error in HSE06's gap passes into these energies. This capture is at the level (+1/0), 0.73 eV above the valence-band top and 0.66 eV below the conduction-band bottom. That isn't among the levels above, since the state at a charge of 0 misses being stable by 0.19 eV where it comes nearest. In that state, with one unpaired electron and 56% of the atoms' spin on one Cu and one H, it has 1 Cu at 1.60 Å.", "Where this defect's charge is −3, an atom has left its site, or a carrier lies some way off, so the defect has no clear centre. The size correction's point charge is then put at whichever of several places, among the defect's parts, makes the correction largest. One point charge describes so extended a defect only roughly, so that energy and its levels are less sure.", "With the Fermi level at the valence-band top, the formation energy is 6.71 eV at a charge of −3. By these runs that charge is never stable, and in a larger cell the defect may not keep it.", "The remaining notes are on the crystal's structure and ground state.", "Learned potentials relaxed some other structures of this formula and put them higher, and DFT didn't calculate them, so one may still be lower."]}, "run_times": {"this_property": ["Our DFT code, r²SCAN single point, 2 runs (8 atoms): 7 s (75 k-points) and 12 s (200 k-points) on 4 vCPUs (AMD EPYC).", "Our DFT code, r²SCAN single point with band energies, 3 runs (8 atoms): from 9 s (147 k-points, bands at 3 k-points) to 21 s (147 k-points, bands at 70 k-points) on 4 vCPUs (AMD EPYC), summing to 39 s.", "Our DFT code, HSE06 single point with band energies (8 atoms, 75 k-points, bands at 2 k-points): 49 s on 16 vCPUs (AMD EPYC).", "Our DFT code, r²SCAN DFPT Γ-point phonons, permittivity and Born charges with their ground state (8 atoms, 147 k-points, further k-points of its own for the field's response): 54 s on 16 vCPUs (AMD EPYC).", "pydefect, finite-size charge corrections, 19 runs: 2 to 4 s each on 4 vCPUs, summing to 49 s.", "Its runs, timed or not, include those on the perfect crystal, and any on an element, but not those behind its hull of competing phases."]}}